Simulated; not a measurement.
{"formula": "Ca4MgSn3", "space_group": "I4/mcm", "property": "orbital make-up of the electronic states", "method": {"name": "r²SCAN, with Löwdin's projections of the states", "program": "our DFT code", "known_error": "In our tests on 61 crystals, our DFT code and VASP agreed within 0.05 eV on a centre and 1 point on a share nine times in ten, but another choice of orbitals often changes a share by 10 to 60% of itself, and typically moves a centre by 0.1 eV, or by 0.3 for an early metal's d and 0.7 for a metal's p."}, "notes": ["Our DFT code projects the states on free atoms' orbitals, made orthogonal by Löwdin's method, and our own script averages over energy, so counts and shares are approximate.", "A shell's centre is the mean energy of the middle 80% of its filled states, over all its element's atoms, and its marks are the means around their 10% and 90% points. Its count includes its share of the bonds, so a formally empty shell has one too.", "Energies are from the Fermi level, and states are counted down to −17 eV. A shell may have gaps between its marks, so its centre is a mean and needn't be a level. Weight in a distant band can pull a mark far out, and the centre too.", "Densities of states are of both spins, and are converged to about 5%, except beside narrow peaks and in dips. Those at the Fermi level are averaged over about 0.1 eV, so beside a steep edge they take in its tail.", "The rest of the states lies in shells that aren't named, such as most elements' outer s, or in no orbital, as between the atoms. Most metals' empty p shells aren't projected on, so their neighbours' counts and shares take in part of that weight.", "The empty d shell of Ca is projected on for the shares, and not for the counts.", "The d shell of Ca is wide enough to take in part of the neighbours' states, so its weight at the Fermi level can be too high.", "These states are calculated without spin–orbit coupling, which would split Sn 5p."], "values": {"filled_shells": {"Sn 5s": {"electrons_per_atom": 1.7, "centre_eV": -6.71, "lower_mark_eV": -8.0, "upper_mark_eV": -3.8}, "Sn 5p": {"electrons_per_atom": 4.2, "centre_eV": -1.29, "lower_mark_eV": -3.0, "upper_mark_eV": -0.2}}, "states_at_the_fermi_level_per_eV_per_atom": 0.84, "mean_states_per_eV_per_atom_in_ranges_from_the_fermi_level": {"−1.5 to 0 eV": 0.77, "−0.3 to 0 eV": 1.03, "0 to 0.3 eV": 0.32, "0 to 1.5 eV": 0.17}, "shares_at_the_fermi_level_percent": {"Sn 5p": 62, "Ca 3d": 33, "the rest": 5}, "states_at_the_fermi_level_per_eV_per_atom_of_its_element": {"Ca 3d": 0.55, "Sn 5s": 0.006, "Sn 5p": 1.4}}, "structure": {"cell": {"a": 12.296, "c": 6.042}, "sites": [["Ca", "16k", 0.0832, 0.2176, 0], ["Mg", "4b", 0, 0.5, 0.25], ["Sn", "4a", 0, 0, 0.25], ["Sn", "8h", 0.1512, 0.6512, 0]], "relaxed_in": "r²SCAN", "starting_structure": "a calculated one from the Materials Project"}, "ground_state": {"method": "r²SCAN", "program": "our DFT code", "energy_above_hull_meV_per_atom": 13, "magnetic_order": "none"}, "notes_on_the_results": {"notes": ["Within 1.5 eV of the Fermi level the density of states, per eV and atom and averaged over about 0.1 eV, is highest (1.12) at −0.05 eV. It stays above half of that from −1.23 to +0.08 eV. Within 1.5 eV of the Fermi level it is lowest (0.028) at +0.75 eV."]}, "run_times": {"this_property": ["Our DFT code, r²SCAN single point with density of states, 2 runs (16 atoms, 7×7×7 k-mesh, 12×12×12 k-mesh for the density of states): 54 to 63 s each on 16 vCPUs (AMD EPYC).", "Of these, the runs added for the analysis of the shells (methods run: r²SCAN) used 14 vCPU-minutes.", "Of these, the runs added for the analysis of the Fermi level (methods run: r²SCAN) used 17 vCPU-minutes.", "A calculation may also rest on runs that weren't added for it."]}}